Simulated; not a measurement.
{"formula": "Y2Ti4Si3N3", "space_group": "C2/c", "property": "plasma frequency and Fermi velocity", "method": {"name": "r²SCAN", "program": "The DFT code and BoltzTraP2 26.3.1", "known_error": "In our tests on 28 metals, its plasma frequencies missed the measured ones by 13% in the median and were mostly too high, most of all in the magnets Fe and FeSn, at 1.7 and 2.6 times the measured."}, "notes": ["BoltzTraP2 interpolated the bands from 3588 irreducible k-points. The sums over the Fermi surface are at 300 K, without spin–orbit coupling. The plasma frequency is Drude's, unscreened. All electrons are taken to have one mean free path λ, which isn't calculated. Correlations that make electrons heavier are left out."], "structure": {"cell": {"a": 9.357, "b": 5.399, "c": 13.549, "beta": 103.62}, "sites": [["Y", "8f", 0.0413, 0.0808, 0.8847], ["Ti", "8f", 0.1115, 0.4098, 0.0819], ["Ti", "8f", 0.2254, 0.4206, 0.4181], ["Si", "4e", 0, 0.4298, 0.25], ["Si", "8f", 0.2443, 0.1593, 0.2509], ["N", "4c", 0.25, 0.25, 0], ["N", "8f", 0.0865, 0.2596, 0.5]], "relaxed_in": "r²SCAN", "starting_structure": "a calculated one from the Open Quantum Materials Database"}, "values": {"plasma_frequency_eV": 3.11, "rms_fermi_velocity_1e5_m_per_s": 3.44, "resistivity_times_mean_free_path_1e-16_ohm_m2": 19.5, "lowest_plasma_frequency_eV": 1.98, "highest_plasma_frequency_eV": 3.64, "resistivity_times_mean_free_path_along_best_axis_1e-16_ohm_m2": 15.0, "resistivity_times_mean_free_path_along_worst_axis_1e-16_ohm_m2": 35.8}, "ground_state": {"method": "r²SCAN", "program": "dft", "energy_above_hull_meV_per_atom": 99, "magnetic_order": "none"}, "notes_on_the_results": {"notes": ["The plasma frequency is 3.64 eV at 4° from a, 3.44 along b and 1.98 at 4° from the normal to the ab plane, with a root mean square of 3.11. On their own k-mesh, these sums have 0.43 states per eV and atom at the Fermi level.", "The resistivity times λ is 15.0 × 10⁻¹⁶ Ω m² at 5° from a, 16.9 along b and 35.8 at 5° from the normal to the ab plane, with a harmonic mean of 19.5."]}, "run_times": {"this_property": ["r²SCAN single point with band energies, 13 runs (24 atoms, 144 k-points): from 33 s (bands at 70 k-points) to 1.9 min (bands at 468 k-points) on 16 vCPUs (Intel Xeon), summing to 17 min.", "BoltzTraP2, band interpolation and Boltzmann transport, 4 runs (24 atoms): from 2 s (12 bands, 70 irreducible k-points) to 9 s (13 bands, 1,357 irreducible k-points) on 4 vCPUs (Intel Xeon), summing to 18 s.", "BoltzTraP2, band interpolation and Boltzmann transport (24 atoms, 13 bands, 3,588 irreducible k-points): 35 s on 32 vCPUs (Intel Xeon).", "Together these used 4.8 vCPU-hours."]}}